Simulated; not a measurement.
{"material": "amorphous La₄₆Hf₃₈Si₁₆ oxynitride with 6% N", "nominal_atomic_percent": {"Hf": 13.98, "La": 16.92, "N": 3.79, "O": 59.42, "Si": 5.89}, "how_its_cells_were_made": "The learned potential PET-MAD-S 1.6 cooled 6 melts of about 100 atoms (starting temperature 4300 to 4500 K) at 94 to 99 K/ps, with its pressure corrected to DFT's, to 45% of their starting temperature, and then to 300 K in a few ps. VASP, in r²SCAN+rVV10 without spin, then relaxed each glass's atoms and volume at 0 K. Springs kept the hot anions from pairing. So fast a quench leaves more disorder than a real glass has, and the composition may really crystallise or unmix.", "cell": "Number 1 of 6. One cell's values scatter about the glass's.", "atoms_in_the_cell": {"Hf": 14, "La": 16, "N": 4, "O": 58, "Si": 6}, "structure": {"method": "A learned potential's quench, last relaxed in r²SCAN+rVV10 by our DFT code.", "cubic_cell_side_angstrom": 11.175, "positions_angstrom": {"Hf": [[5.69, 5.56, 6.39], [7.12, 3.93, 0.17], [7.53, 10.51, 0.09], [1.52, 6.68, 1.81], [0.32, 2.72, 8.01], [1.75, 3.52, 2.4], [2.32, 0.0, 3.23], [4.98, 6.34, 10.09], [3.6, 8.16, 4.77], [0.74, 9.37, 0.37], [1.95, 0.77, 10.94], [10.37, 4.4, 10.99], [6.14, 10.51, 3.78], [9.8, 9.02, 3.32]], "La": [[4.72, 5.47, 2.76], [0.93, 6.66, 9.25], [8.94, 0.68, 5.49], [8.79, 7.33, 0.52], [3.47, 3.59, 8.99], [4.35, 8.81, 1.06], [2.17, 4.95, 5.41], [9.63, 1.42, 1.36], [4.97, 1.68, 1.56], [4.88, 1.85, 5.75], [9.9, 4.79, 3.15], [2.14, 10.48, 7.04], [7.82, 1.69, 8.83], [8.67, 6.91, 5.7], [5.79, 8.9, 7.81], [9.59, 9.49, 8.63]], "N": [[0.09, 1.25, 6.5], [10.36, 8.69, 5.29], [7.65, 5.08, 7.42], [11.03, 3.26, 1.41]], "O": [[4.07, 0.03, 8.0], [8.98, 7.26, 3.14], [7.12, 5.86, 10.04], [0.94, 5.41, 3.32], [4.79, 8.32, 9.97], [2.05, 7.81, 0.18], [7.69, 8.86, 10.31], [9.56, 5.92, 9.55], [0.25, 0.19, 0.69], [10.96, 6.45, 6.87], [6.32, 1.73, 3.77], [9.31, 4.51, 5.4], [0.28, 8.51, 2.21], [7.02, 1.82, 0.32], [4.39, 4.0, 6.74], [4.2, 6.18, 5.03], [6.04, 10.98, 5.68], [6.35, 3.71, 2.1], [6.18, 10.98, 9.61], [10.64, 8.4, 10.38], [7.61, 2.53, 6.32], [0.33, 0.62, 3.76], [5.33, 6.46, 8.09], [8.41, 11.03, 7.47], [9.02, 0.21, 10.24], [8.84, 3.2, 10.44], [0.55, 4.25, 9.56], [8.56, 5.01, 1.12], [8.2, 7.59, 8.06], [2.49, 1.78, 1.61], [1.75, 7.35, 5.48], [2.45, 1.2, 5.16], [4.0, 1.1, 10.5], [2.53, 10.33, 1.38], [9.56, 3.2, 7.77], [1.74, 3.7, 7.23], [6.48, 7.37, 5.85], [11.0, 6.11, 0.71], [1.54, 1.8, 9.3], [6.52, 4.37, 4.54], [8.23, 10.33, 3.88], [8.58, 2.78, 3.29], [3.12, 5.76, 9.5], [1.7, 10.27, 9.93], [3.84, 8.86, 6.62], [5.22, 4.16, 10.68], [4.29, 0.33, 3.4], [3.44, 3.65, 3.59], [3.13, 7.39, 2.79], [0.77, 3.1, 4.35], [2.6, 5.0, 1.33], [6.07, 10.61, 1.56], [5.41, 6.71, 0.92], [2.34, 9.73, 4.49], [5.45, 2.08, 8.5], [0.7, 8.71, 7.59], [5.19, 8.81, 3.63], [8.96, 9.76, 1.41]], "Si": [[8.54, 3.85, 6.66], [8.14, 6.08, 8.74], [4.9, 0.71, 9.18], [0.85, 1.61, 5.04], [7.03, 3.18, 3.55], [0.36, 7.83, 6.2]]}}, "density": {"method": "The volume that VASP's r²SCAN+rVV10 gave after the learned potential's quench.", "known_error": "It was 4% from the measured density (root mean square) in 45 oxide glasses and dense films.", "g_per_cm3": 6.99}, "thermal_conductivity": {"method": "Calculated by the harmonic theory of Allen and Feldman, in r²SCAN+rVV10 without spin, by our plane-wave PAW DFT code. That relaxed the cell's atoms again at its volume, to 0.003 eV/Å, and found its force constants by perturbation theory, at 500 eV and Γ. They were interpolated to 4×4×4 wavevectors, with the long-ranged forces of the Born charges. A mode's diffusivity sums its couplings to the others by the heat flux, and we gave that sum's delta function a Gaussian's standard deviation of 1 meV, which is four spacings of the lower half of the modes. The modes have Bose–Einstein statistics, and the structure is frozen at every temperature. Anharmonicity, the long free paths of sound waves, any electrons' heat and a film's interfaces are left out.", "known_error": "It usually reads low, and it failed its check on films. For about 55 bulk oxide glasses at room temperature, it gave a median 0.8 of the measured value, and 0.65 to 1.1 for eight in ten. About a quarter of those were measured as diffusivities, which we multiplied by our own heat capacities. For 19 oxide and nitride films the median was 0.8 too, but that range was 0.5 to 1.6, and it predicted the changes between one laboratory's films no better than assuming none. In–Zn and In–Ga–Zn oxides read 0.45 to 0.75, and no oxide of Hf or Zr could be checked. Other temperatures are nearly unchecked, and the cold values can be much lower still, as Si₃N₄'s was at 100 K.", "cautions": ["Some of these results are doubtful; see the notes after them."], "at_300_k_w_per_m_k": 0.698, "along_x_y_and_z_at_300_k_w_per_m_k": [0.669, 0.718, 0.707], "by_temperature_w_per_m_k": {"100 K": 0.378, "150 K": 0.504, "200 K": 0.593, "250 K": 0.655, "300 K": 0.698, "400 K": 0.751, "500 K": 0.78, "600 K": 0.797}, "notes_on_the_results": {"cautions": ["In this cell, some interpolated modes away from Γ are imaginary, and are left out."]}}, "dielectric_response": {"method": "Perturbation theory in r²SCAN+rVV10 by our DFT code, on a shifted 2×2×2 mesh, with the ions' part from the harmonic modes at Γ. One soft mode can dominate that part in a cell.", "known_error": "These weren't themselves checked against measurements. In 356 oxide cells both constants were a median 2% above those of a method in VASP, whose static constant erred by about 25% against measured oxides. That one was 1.6 to 1.8 times too high for five of nine films with much La or Zr, and only 0.4 to 0.6 of the four highest measured constants, those of Nb₂O₅, SrTa₂O₆, LaLuO₃ and a bismuth borate.", "electronic_dielectric_constant": 4.13, "static_dielectric_constant": 22.5, "mean_born_charges_e": {"Hf": 4.81, "La": 4.13, "N": -2.83, "O": -2.44, "Si": 3.27}}, "run_times": ["r²SCAN+rVV10 relaxation, perturbation theory with a field and Allen–Feldman sums in our DFT code (98 atoms): 690 s on 16 vCPUs (AMD EPYC)."]}